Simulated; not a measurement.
{"formula": "Pd5ZnSe", "space_group": "P4/mmm", "property": "band gap", "method": {"name": "HSE06, without phonons or spin–orbit coupling", "program": "dft", "known_error": "In our tests HSE06 closed several narrow gaps, of up to 0.3 eV, and an optical one of 0.75 eV. A zero can also be false where the real crystal has a lower symmetry."}, "notes": ["The calculation keeps the crystal's symmetry, so it could miss a gap that needs orbitals or charges to order, or atoms to pair."], "values": {"band_gap_eV": 0.0}, "structure": {"cell": {"a": 3.955, "c": 6.998}, "sites": [["Pd", "1a", 0, 0, 0], ["Pd", "4i", 0, 0.5, 0.2707], ["Zn", "1c", 0.5, 0.5, 0], ["Se", "1b", 0, 0, 0.5]], "relaxed_in": "r²SCAN", "starting_structure": "a calculated one from the Materials Project"}, "ground_state": {"method": "r²SCAN", "program": "dft", "energy_above_hull_meV_per_atom": 0, "band_gap_eV": 0.0, "magnetic_order": "none"}, "run_times": {"this_property": ["HSE06 single point with band energies (7 atoms, 128 k-points, bands at 10 k-points): 2.3 min on 16 vCPUs (Intel Xeon).", "HSE06 single point (7 atoms, 128 k-points): 20 s on 16 vCPUs (AMD EPYC).", "Together these used 42 vCPU-minutes."]}}